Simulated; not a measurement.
{"formula": "Sc6NiCu5", "space_group": "Cmmm", "property": "electric field gradients and quadrupole couplings", "method": {"name": "r²SCAN", "program": "dft", "known_error": "In our tests on 74 crystals, 83 quadrupole couplings of various elements lay typically 10% from the measured ones, and within 25% four times in five, though small ones can be far off."}, "caution": "Some of these results are doubtful; see the notes after them.", "structure": {"cell": {"a": 4.551, "b": 13.652, "c": 6.456}, "sites": [["Sc", "4k", 0, 0, 0.2458], ["Sc", "8n", 0, 0.3353, 0.2479], ["Ni", "2b", 0.5, 0, 0], ["Cu", "2c", 0.5, 0, 0.5], ["Cu", "4i", 0, 0.1665, 0], ["Cu", "4j", 0, 0.1667, 0.5]], "relaxed_in": "r²SCAN", "starting_structure": "a calculated one from the Alexandria database"}, "values": {"sites": null}, "ground_state": {"method": "r²SCAN", "program": "dft", "energy_above_hull_meV_per_atom": 0, "magnetic_order": "none"}, "notes_on_the_results": {"notes": ["The gradients are for atoms at rest. Vzz is the tensor's principal value of largest size, in 10²¹ V/m², and η its asymmetry. C_Q is the size of eQVzz/h, for ⁶³Cu, which has spin 3/2 and Q = −220 mb (Stone, IAEA, INDC(NDS)-0833, 2021). A site's number counts its element's sites in the structure's order. None is given as a value, since a gradient at Cu didn't settle.", "The gradient at Cu1 didn't settle, since its Vzz of about −0.25 changes by 0.16 on a coarser mesh of k-points.", "The gradient at Cu2 didn't settle, since its Vzz of about −0.10 changes by 0.06 on a coarser mesh of k-points.", "The gradient at Cu3 didn't settle, since its Vzz of about +0.24 changes by 0.07 on a coarser mesh of k-points.", "Vzz at other sites: Sc1 +0.47, Sc2 −0.30, Ni +0.16.", "At another element's site that isn't called unsure, a coarser mesh of k-points may change the gradient by up to a quarter, or by 0.04 × 10²¹ V/m² where it is small."]}, "run_times": {"this_property": ["r²SCAN single point with electric field gradients (12 atoms, 960 k-points): 31 s on 16 vCPUs (AMD EPYC).", "r²SCAN single point with electric field gradients (12 atoms, 432 k-points): 65 s on 4 vCPUs (Intel Xeon).", "Together these used 13 vCPU-minutes."]}}